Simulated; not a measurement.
{"formula": "ScGaO3", "space_group": "P6_3cm", "property": "relaxed structure and formation energy", "method": {"name": "r²SCAN", "program": "dft", "known_error": "On oxides and halides in our tests, it missed measured formation enthalpies by 0.07 eV per atom and volumes by 1% on average. Its competing phases and elements may have used any of our builds. Put on one zero, their energies agreed within 0.13 meV per atom in nine of ten, but about one magnetic run in fifty ended in another state."}, "notes": ["A learned potential took the relaxation's first steps, and DFT finished it. No distortion of lower symmetry was looked for, except any that an order of spins or orbitals brings, so the crystal may be unstable against one.", "The hull is built from a list of measured and predicted phases of these elements, in the same method. Most of those were relaxed by a learned potential and then loosely by DFT, which in a few left the potential's cell as it was.", "In our tests the cohesive energies of 22 transition metals missed by 0.4 eV per atom on average, and a compound carries its elements' errors in proportion.", "A label such as Sc1 counts that element's sites, in the structure's order.", "The formation energy is relative to hcp Sc (ferromagnetic in r²SCAN, unlike the real metal; the moments lower that metal by about 40 meV per Sc atom), α-Ga and O₂ molecules.", "The relaxed crystal is itself among the listed phases, one from the Materials Project.", "The gap in r²SCAN is typically 20 to 30% too narrow, by our tests."], "structure": {"cell": {"a": 5.719, "c": 11.507}, "sites": [["Sc", "2a", 0, 0, 0], ["Sc", "4b", "1/3", "2/3", 0.0386], ["Ga", "6c", 0.3339, 0, 0.2731], ["O", "2a", 0, 0, 0.2988], ["O", "4b", "1/3", "2/3", 0.2519], ["O", "6c", 0.306, 0, 0.106], ["O", "6c", 0.3611, 0, 0.438]], "relaxed_in": "r²SCAN", "before_relaxation": {"source": "a calculated one from the Materials Project", "space_group": "P6_3cm", "cell": {"a": 5.735, "c": 11.532}, "sites": [["Sc", "2a", 0, 0, 0], ["Sc", "4b", "1/3", "2/3", 0.0386], ["Ga", "6c", 0.334, 0, 0.2731], ["O", "2a", 0, 0, 0.2994], ["O", "4b", "1/3", "2/3", 0.2517], ["O", "6c", 0.3055, 0, 0.106], ["O", "6c", 0.3617, 0, 0.4381]]}}, "values": {"formation_energy_eV_per_atom": -2.973, "energy_above_hull_meV_per_atom": 0, "cohesive_energy_eV_per_atom": 6.05, "band_gap_eV": 3.93, "gap_is_direct": false, "least_direct_gap_eV": 4.0, "density_g_per_cm3": 4.97, "volume_Å3_per_atom": 10.87, "magnetic_order": "none", "dimensions_of_bonding": 3, "is_polar": true, "nearest_neighbours_Å": {"Ga–O": 1.9, "Sc–O": 2.13}, "neighbours": {"Sc1": "7 O (3 at 2.13, 3 at 2.19 and 1 at 2.31 Å)", "Sc2": "7 O (3 at 2.13, 3 at 2.17 and 1 at 2.45 Å)", "Ga": "5 O (1 at 1.90, 2 at 1.92 and 2 at 1.93 Å) [GaO₅ trigonal bipyramid]", "O1 and O2": "3 Ga at 1.92 to 1.93 Å and 1 Sc at 2.31 to 2.45 Å", "O3 and O4": "1 Ga at 1.90 to 1.93 Å and 3 Sc at 2.13 to 2.19 Å"}, "shortest_distances_of_other_pairs_Å": {"Sc–Ga": 3.24, "Ga–Ga": 3.3, "Sc–Sc": 3.3}, "lowest_mixture_of_other_formulas": [{"formula": "Ga2O3", "space_group": "C2/m", "share_of_atoms": 0.5, "formation_energy_eV_per_atom": -2.087, "structure_is_from": "the Materials Project"}, {"formula": "Sc2O3", "space_group": "Ia-3", "share_of_atoms": 0.5, "formation_energy_eV_per_atom": -3.857, "structure_is_from": "the Materials Project"}], "energy_above_that_mixture_meV_per_atom": -1}, "notes_on_the_results": {"notes": ["Through its 7 O, each Sc shares edges with 6 Sc and 3 Ga, and corners with 3 Ga. Through its 5 O, Ga shares edges with 3 Sc, and corners with 3 Sc and 6 Ga (Ga–O–Ga 118°).", "Another structure of this formula, one from the Materials Project in space group P6_3/mmc, lies 14 meV per atom above the crystal.", "No moments survive from a start with parallel spins.", "The band gap is indirect, from a point near k = (0.43, 0, 0) to Γ. The least direct gap lies at Γ. Here k is in the reciprocal axes of the conventional cell."]}, "run_times": {"relaxation_and_ground_state": ["The learned potential PET-MAD, first guess at the structure, which DFT may not use (30 atoms): 14 s on 4 vCPUs (Intel Xeon).", "r²SCAN single point, 2 runs (30 atoms): 25 s (32 k-points, spin-polarised) and 50 s (196 k-points) on 4 vCPUs (Intel Xeon 6975P-C).", "r²SCAN relaxation (30 atoms, 32 k-points, 6 steps): 14 s on 4 vCPUs (AMD EPYC 9R45).", "r²SCAN single point with band energies, 2 runs (30 atoms, 32 k-points): 12 s (bands at 13 k-points) and 41 s (bands at 40 k-points) on 4 vCPUs (AMD EPYC 9R45).", "Together these used 10 vCPU-minutes."]}}